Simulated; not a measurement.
{"conductor": "Ag (fcc)", "boundary": "Σ59 (553)[1-10] symmetric tilt boundary", "disorientation_deg": 46.0, "series": ["The resistance of grain boundaries in Ag (fcc): symmetric tilt about [1-10]", "The resistance of the Σ59 (553)[1-10] symmetric tilt boundary in cubic conductors"], "method": "Landauer transmission at zero bias between two semi-infinite perfect crystals, from plane-wave PAW DFT in our DFT code, in r²SCAN, PBEsol and LAK (the meta-GGA of Lebeda, Aschebrock and Kümmel), all on one structure. The junction's potential comes from a slab of 92 atoms, with about 15 Å or more of each crystal, k-points that span 38 Å or more, a Gaussian smearing of 0.1 eV and no search for lower electronic states. Each crystal's potential comes from a bulk run of its own. The plane waves fade out smoothly around 420 eV in r²SCAN, 330 eV in PBEsol and 570 eV in LAK. The conductance per area, G, is averaged over the electrons' energies at 300 K, with the atoms at rest, and is summed over 973 inequivalent k-points in r²SCAN, which the program refined. With G₁ and G₂ the perfect crystals' ballistic conductances, the specific resistance is 1/G − (1/G₁ + 1/G₂)/2, a formula that takes the arriving electrons' directions to be randomised. 1 fΩ m² is 10⁻¹⁵ Ω m². In r²SCAN, PBEsol and LAK we left out the program's second self-consistent run, at 300 K and on refined k-points.", "structure_found_by": "The clean boundary is flat, ordered and at 0 K. 1,357 trials on interatomic potentials, ranked by the learned potential PET-MAD, proposed its forms. r²SCAN relaxed the best in a periodic bicrystal, whose boundaries are about 13 Å apart, and this is the lowest that ended soundly, or the simplest that ties with it. It was then set between two perfect crystals at r²SCAN's lattice, which were held at the offset of that bicrystal's grains, and r²SCAN relaxed the 20 Å between them again, in a slab with about 7 Å or more of each.", "tests": "On 15 ordered grain boundaries in 11 conductors, 25 Å of each crystal in the slab changed the resistance by at most 0.5%. Relaxing a region about 10 Å thicker around each of those boundaries changed its resistance by at most 2%. As a second code, SIESTA with TBtrans repeated 200 of our smaller ordered boundaries in PBEsol, on the same structures and by the same formula. Of those, 95 had a guest, and 183 were drawn at random. It gave no result on 2 more. Our DFT code's whole resistance differed from SIESTA's by a median 1.3%, and by at most 20%.", "lab_check": "This method missed its lab check. As a share of what measured polycrystals show for each boundary crossed, which is itself uncertain by up to twofold, the median resistance of clean coincidence boundaries was about 90% in Al, 20% in Cu and 20% in Ni. Against less certain measurements it was about 50% in Au and 80% in Mo. Aluminium's coherent twin resisted 9 times as much as in its one measurement, in each of two programs. Earlier studies by this method missed too, as real boundaries in bulk metals resisted more than the calculated ones.", "results": {"r²SCAN": {"specific_resistance_fOhm_m2": 0.208, "conductance_per_fOhm_m2": 0.7401, "perfect_crystal's_ballistic_conductance_per_fOhm_m2": 0.874, "percent_of_channels_reflected": 15.4, "program's_estimate_of_the_k_sum's_error_in_the_conductance_percent": 0.3}, "PBEsol": {"specific_resistance_fOhm_m2": 0.222, "conductance_per_fOhm_m2": 0.7292, "perfect_crystal's_ballistic_conductance_per_fOhm_m2": 0.87, "percent_of_channels_reflected": 16.2, "program's_estimate_of_the_k_sum's_error_in_the_conductance_percent": 0.4}, "LAK": {"specific_resistance_fOhm_m2": 0.198, "conductance_per_fOhm_m2": 0.7467, "perfect_crystal's_ballistic_conductance_per_fOhm_m2": 0.876, "percent_of_channels_reflected": 14.7, "program's_estimate_of_the_k_sum's_error_in_the_conductance_percent": 0.3}}, "range_across_methods_as_percent_of_their_mean": 11.9, "resistivity_that_one_such_boundary_across_a_line_every_10_nm_would_add_uOhm_cm": {"r²SCAN": 2.08, "PBEsol": 2.22, "LAK": 1.98}, "copper_calculated_likewise": {"boundary": "Σ59 (553)[1-10] symmetric tilt boundary", "specific_resistance_fOhm_m2": {"r²SCAN": 0.211, "PBEsol": 0.21, "LAK": 0.215}, "this_boundary's_over_that": {"r²SCAN": 0.99, "PBEsol": 1.1, "LAK": 0.92}}, "the_boundary": {"about": "In r²SCAN, for the clean boundary in the periodic bicrystal. A bond joins atoms within 3.5 Å. An atom is disturbed if its neighbours lie, as a root mean square, over a tenth of the shortest bond from their places in either grain.", "lattice_constants_A": [4.105, 4.105, 4.105], "energy_J_m2": 0.473, "excess_volume_A3_per_A2": 0.32, "repeat's_area_A2": 32.4, "the_boundary's_plane_is": "no mirror or glide plane", "disturbed_atoms_per_nm2": 30.9, "net_bonds_missing_per_nm2": 15.5, "shortest_distances_A": {"bicrystal": {"Ag–Ag": 2.71}, "bulk": {"Ag–Ag": 2.9}}}, "its_electrons": {"method": "r²SCAN", "percent_reflected_at_0.15_eV_below_the_Fermi_level_at_it_and_0.15_eV_above": [14, 15, 17], "least_and_most_Bader_charge_e": {"between_the_crystals": {"Ag": [-0.03, 0.02]}, "in_the_lower_crystal": {"Ag": 0.0}}}, "structure": {"repeat_in_the_plane_A": [[2.9027, 0.0, 0.0], [1.4514, 11.1481, 0.0]], "lower_crystal": {"fills_the_heights_below_A": 3.348, "vectors_A": [[-2.9027, 0.0, 0.0], [1.4514, -11.1481, 0.0], [-1.4514, 2.4564, 0.5344]], "atoms_A": [["Ag", 0.726, 4.563, 6.822]]}, "atoms_between_A": [["Ag", 2.177, 0.979, 3.614], ["Ag", 0.726, 3.434, 4.153], ["Ag", 2.177, 5.877, 4.692], ["Ag", 3.628, 8.342, 5.209], ["Ag", 2.177, 10.812, 5.744], ["Ag", 2.177, 2.124, 6.29], ["Ag", 0.726, 4.55, 6.861], ["Ag", 2.177, 7.012, 7.343], ["Ag", 3.628, 9.492, 7.862], ["Ag", 0.726, 0.835, 8.416], ["Ag", 2.177, 3.233, 9.041], ["Ag", 3.628, 5.704, 9.516], ["Ag", 2.177, 8.119, 9.957], ["Ag", 3.628, 10.702, 10.481], ["Ag", 0.726, 1.925, 11.261], ["Ag", 2.177, 4.482, 11.661], ["Ag", 3.628, 6.818, 12.375], ["Ag", 2.177, 9.29, 12.403], ["Ag", 2.177, 2.633, 13.651], ["Ag", 0.726, 0.241, 14.131], ["Ag", 3.628, 8.847, 14.729], ["Ag", 2.177, 6.344, 14.912], ["Ag", 0.726, 3.994, 15.673], ["Ag", 2.177, 1.527, 16.28], ["Ag", 2.177, 10.196, 16.805], ["Ag", 3.628, 7.676, 17.257], ["Ag", 2.177, 5.272, 17.779], ["Ag", 0.726, 2.834, 18.387], ["Ag", 2.177, 0.367, 18.921], ["Ag", 2.177, 9.029, 19.42], ["Ag", 3.628, 6.578, 19.945], ["Ag", 2.177, 4.141, 20.506], ["Ag", 0.726, 1.678, 21.053], ["Ag", 3.628, 10.358, 21.569], ["Ag", 2.177, 7.904, 22.099], ["Ag", 0.726, 5.457, 22.639]], "upper_crystal": {"fills_the_heights_above_A": 22.908, "vectors_A": [[2.9027, 0.0, 0.0], [-1.4514, 11.1481, 0.0], [1.4514, -2.4564, 0.5344]], "atoms_A": [["Ag", 3.628, 6.585, 19.969]]}}, "run_times": ["r²SCAN relaxation between two leads, in our DFT code (62 atoms): 18 s on one H100.", "r²SCAN transmission in our DFT code (92 atoms): 116 s on one H100.", "PBEsol transmission in our DFT code (92 atoms): 83 s on one H100.", "LAK transmission in our DFT code (92 atoms): 107 s on one H100."]}